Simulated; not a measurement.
{"formula": "Cr", "space_group": "Pm-3n", "property": "surface energy and work function", "of": {"face": "(1 0 0)", "termination": "half a plane of Cr, with 3 Cr at 1.13 Å beneath it as cut"}, "method": {"name": "r²SCAN on a slab", "program": "dft", "known_error": "In our r²SCAN tests, work functions were 0.2 eV too low on average and up to 0.7 (37 faces of 16 crystals), and five elements' mean surface energies within 21% of measurement; compounds' are untested."}, "notes": ["The slab has no spin, so any moment that Cr would take up at the face is left out.", "The surface stress is rough: in our test on one face of a metal, it went from 0.8 to 1.9 N/m with the mesh and the thickness.", "The cut leaves half of one plane on each side, and a face that ends in a whole plane can have very different values.", "The cut breaks 73.8 Cr–Cr (2.25 to 2.76 Å) bonds per nm², for the two new faces together.", "The slab is bare and stoichiometric. A learned potential (PET-OMat) chose its cut and starting positions, from which r²SCAN relaxed it. A reconstruction may have been missed, and no other thickness was tried.", "The remaining notes are on the crystal's structure and ground state.", "A real form can lie above another if it is made at high pressure or temperature. DFT can also misrank two forms, as r²SCAN puts rutile above anatase, and hcp Co above bcc."], "caution": "The crystal's structure or ground state is in some doubt; see the notes after the results.", "structure": {"cell": {"a": 4.509}, "sites": [["Cr", "2a", 0, 0, 0], ["Cr", "6c", 0.25, 0, 0.5]], "relaxed_in": "r²SCAN", "starting_structure": "a calculated one from the Materials Project", "slab": {"atoms": 48, "thickness_A": 13.5, "surface_cell": {"a": 6.38, "b": 6.38, "gamma": 90.0}}}, "values": {"surface_energy_J_per_m2": 3.72, "work_function_eV": 4.58, "tensile_surface_stress_averaged_over_directions_N_per_m": 3.1, "outer_atoms_move_out_from_slab_middle_A": {"Cr": -0.17}}, "measured": ["Measured on Cr (bcc, Im-3m): mean surface energy 2.2 J/m².", "Measured on Cr (bcc, Im-3m): mean surface energy 2.32 J/m² (best value, extrapolated to 0 K).", "Measured on Cr (Im-3m): work function 4.46 eV (single crystal, (100) face)."], "ground_state": {"method": "r²SCAN", "program": "dft", "energy_above_hull_meV_per_atom": 355, "magnetic_order": "none"}, "notes_on_the_results": {"notes": ["Another cut of this face gives 3.67 J/m², as the mean of its two sides.", "The remaining notes are on the crystal's structure and ground state.", "Another structure of this formula, a measured one (COD 5000220) in space group Im-3m, lies 355 meV per atom below the crystal."]}, "run_times": {"this_property": ["The learned potential PET-OMat, first guess at the structure, which DFT may not use (8 atoms): 8 s on 4 vCPUs (AMD EPYC).", "The learned potential PET-OMat, screening and relaxations of candidate slabs, 3 runs (at most 112 atoms): from 57 s (1 face) to 2.4 min (8 faces) on 16 vCPUs (AMD EPYC), summing to 4.3 min.", "r²SCAN relaxation in a fixed cell (24 atoms, 64 k-points, cell with vacuum, 5 steps): 71 s on 4 vCPUs (Intel Xeon 6975P-C).", "r²SCAN relaxation in a fixed cell, 3 runs (cell with vacuum): from 38 s (48 atoms, 36 k-points, 6 steps) to 11 min (64 atoms, 24 k-points, 13 steps) on 16 vCPUs, summing to 16 min.", "r²SCAN single point, 4 runs: from 12 s (8 atoms, 2,160 k-points) to 1.8 min (16 atoms, 1,125 k-points) on 4 vCPUs, summing to 4.4 min.", "r²SCAN single point, 4 runs: from 8 s (16 atoms, 1,215 k-points) to 73 s (64 atoms, 60 k-points, cell with vacuum) on 16 vCPUs, summing to 2.5 min.", "r²SCAN single point (64 atoms, 45 k-points, cell with vacuum): 6 s on one H100 GPU.", "r²SCAN relaxation in a fixed cell, 3 runs (cell with vacuum): from 55 s (32 atoms, 48 k-points, 11 steps) to 2.6 min (64 atoms, 25 k-points, 13 steps) on 16 vCPUs (AMD EPYC), summing to 4.5 min.", "r²SCAN single point, 4 runs: from 22 s (32 atoms, 81 k-points, cell with vacuum) to 98 s (64 atoms, 49 k-points, cell with vacuum) on 16 vCPUs (AMD EPYC), summing to 3.2 min.", "r²SCAN single point (8 atoms, 2,025 k-points): 48 s on 4 vCPUs (AMD EPYC).", "Together these used 8.6 vCPU-hours and 6 s of an H100.", "These runs were for 7 cuts of its faces together."]}}